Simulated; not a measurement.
{"formula": "Ti3AuC", "space_group": "P2_1/m", "property": "electric field gradients and quadrupole couplings", "method": {"name": "r²SCAN", "program": "dft", "known_error": "These runs use's own PAW data, which differ from the ground state's."}, "notes": ["The gradients are for atoms at rest. Vzz is the tensor's principal value of largest size. A coupling is the size of eQVzz/h, for the isotope's tabulated quadrupole moment Q (Stone, IAEA, INDC(NDS)-0833, 2021). A site's number counts its element's sites in the structure's order.", "Spin–orbit coupling is left out, which can move the gradients at and beside Au. In our tests it moved some heavy elements' by next to nothing, and Bi's in Bi₂Se₃ by over half."], "caution": "Some of these results are doubtful; see the notes after them.", "structure": {"cell": {"a": 6.298, "b": 3.122, "c": 7.361, "beta": 91.96}, "sites": [["Ti", "2e", 0.0923, 0.25, 0.1499], ["Ti", "2e", 0.1572, 0.25, 0.5876], ["Ti", "2e", 0.6376, 0.25, 0.1201], ["Au", "2e", 0.6206, 0.25, 0.6548], ["C", "2e", 0.1376, 0.25, 0.869]], "relaxed_in": "r²SCAN", "starting_structure": "a calculated one from the Alexandria database"}, "values": {"sites": {"Ti1": {"Vzz_1e21_V_per_m2": -1.98, "asymmetry": 0.32, "isotope": "49Ti", "quadrupole_coupling_size_MHz": 11.8, "highest_NQR_line_MHz": 2.5}, "Ti2": {"Vzz_1e21_V_per_m2": -5.59, "asymmetry": 0.89, "isotope": "49Ti", "quadrupole_coupling_size_MHz": 33.4, "highest_NQR_line_MHz": 6.54}, "Ti3": {"Vzz_1e21_V_per_m2": 7.14, "asymmetry": 0.42, "isotope": "49Ti", "quadrupole_coupling_size_MHz": 42.6, "highest_NQR_line_MHz": 8.97}, "Au": {"Vzz_1e21_V_per_m2": -19.3, "asymmetry": 0.52, "Vzz_axis": "at 75° to its shortest bond (to Ti)", "isotope": "197Au", "quadrupole_coupling_size_MHz": 255, "highest_NQR_line_MHz": 133}, "C": {"Vzz_1e21_V_per_m2": 0.36, "asymmetry": 0.87}}}, "ground_state": {"method": "r²SCAN", "program": "dft", "energy_above_hull_meV_per_atom": 92, "magnetic_order": "none"}, "notes_on_the_results": {"notes": ["By Löwdin's projections in the DFT code, Au's d orbitals hold 9.56 electrons, and dxy + dx²−y² − (dxz + dyz)/2 − dz² is +0.04, with z along the axis of Vzz. These counts move charge from anions to cations, so they compare only between sites with like neighbours, and to about 0.03 electron. A positive imbalance makes Vzz more positive, but uneven p orbitals, which aren't counted, often outweigh it.", "The gradient at Au is less sure than the known error says. Those of linear gold(I) were 11 to 38% too small, and those of square-planar gold(III) up to 1.9 mm/s off, most of all where the measured one is near zero.", "At Ti1, Ti2, Ti3 and C, a coarser mesh of k-points may change the gradient by up to a quarter, or by 0.04 × 10²¹ V/m² where it is small.", "Where the asymmetry is near 1, Vzz's sign and axis say little.", "The remaining notes are on the crystal's structure and ground state.", "The crystal lies 92 meV per atom above another structure of this formula, one from Alexandria in space group Pm-3m."]}, "run_times": {"this_property": ["r²SCAN single point with electric field gradients (10 atoms, 2,736 k-points): 91 s on 16 vCPUs (Intel Xeon).", "r²SCAN single point with electric field gradients on a coarser k-mesh as a check (10 atoms, 1,300 k-points): 2.9 min on 4 vCPUs (Intel Xeon).", "r²SCAN single point (10 atoms, 600 k-points): 28 s on 16 vCPUs (Intel Xeon).", "Together these used 43 vCPU-minutes."]}}